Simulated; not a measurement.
{"property": "core-level binding energies and their shifts (XPS)", "surface": "bare cubic TaN(100), distorted", "species": "AcOH (acetic acid), after a reaction on the surface. It is split into C2H3O (bonded to the surface's Ta) and OH (bonded to the surface's Ta). Within the adsorbate 1 C–O bond opened.", "series": ["Core levels of the products of the adsorption of the carboxylic acids, RCOOH, on bare cubic TaN(100), distorted, changing the group R", "Core levels of the products of the adsorption of AcOH on the bare (100) faces of cubic nitrides and carbides, changing the compound"], "slab": "The slab was cut from the bulk crystal, with 3 atomic layers. The lowest is held at the bulk's places. The best arrangements from annealing with the learned potential PET-MAD-S were at most 0.01 eV lower in DFT. Here its cell has 48 Ta, 48 N, 2 C, 2 O and 4 H in all, on 1.54 nm², which makes 0.65 of the added species per nm². Real cubic TaN has vacancies. This perfect, thin slab distorts, which lifts one top N in four and lowers the energy by about 0.17 eV for each top Ta. That pattern is this cell's, not a measured one, and an adsorbate can change it. The clean face is metastable, as a rearranged form of a slab of 64 atoms lies about 0.9 eV lower in r²SCAN+rVV10.", "definition": "A binding energy is the energy that takes one electron out of that atom's core shell, with the other electrons relaxed and the nuclei held, as in the main line of an X-ray photoelectron spectrum (XPS). It counts from the Fermi level. For a shift from a gas, the clean face's work function is added. A shift is this line less the other, so that a positive one is a higher binding energy. Its initial-state part is the change in the depth of the shell's Kohn–Sham level without a hole, and its final-state part is the rest, which is negative where the hole is better screened. Satellites, multiplets and vibrations are left out.", "method": "Plane-wave PAW DFT in VASP 6.6.1, in r²SCAN, RPBE and PBEsol, all on that one structure, with a cutoff of 450 eV, real-space projectors, Gaussian smearing of 0.15 eV, a Γ-centred 3×3 mesh, and the Coulomb kernel cut off across the vacuum. The PAW files are Ta_pv, N_GW, C, O and H. Each energy is the difference of two self-consistent total energies, with and without the hole (ΔSCF). The hole is spherical and has no spin, and the rest of the core is frozen. The runs have no spin. The electron goes to the Fermi level. Our own classical correction, for a charge and its mirror image with the calculated dipole, takes out the repulsion of the hole's periodic images. Charges are Bader's, from critic2, and count the hole's own. They're only a rough guide to a shift, since a hole makes its atom's basin swell, and the border between two atoms of one element moves easily. So a species' gain of Bader electrons overstates what the hole draws from the slab, most of all where its atom is bonded to the surface. A bond here is a distance within about 0.4 Å of the sum of two covalent radii.", "scale": "The calculation gives only differences, so each functional is made to match one measured line of each element, which no shift depends on: O 1s at 539.9 eV in H2O gas (as given by Ozaki et al., 2016); C 1s at 290.84 eV in CH4 gas (as given by Wang and Chong, 2025); Ta 4f7/2 at 21.6 eV from the Fermi level in tantalum (as given by the X-Ray Data Booklet); N 1s at 405.52 eV in NH3 gas (as given by Jana and Herbert, 2023).", "known_errors": "Our lab check was on faces of metals, clean and with atoms or small molecules. r²SCAN missed 19 measured shifts of the substrate's own top atoms by 0.07 eV on average, or 20% of their mean size (RPBE by 0.06 eV and PBEsol by 0.06 eV), and by 0.1 at most, and had the right sign in 15 of the 15 of 0.2 eV or more. It missed 34 binding energies by 0.20 eV on average, or 0.05% (RPBE by 0.26 eV and PBEsol by 0.27 eV), and by 0.7 at most. In a change of those from one species or surface to another it missed by 0.29 eV, or 23% of the changes' mean size. That met our own marks. It had no case like this one, with such a species on this sort of substrate, so these values' errors may be larger. The scale of Ta is set in a metallic crystal, and carries over to other materials less well. On such scales r²SCAN's binding energies of gases were off from measurements by -0.1 to +0.1 eV for Sn, -1.2 to -0.3 eV for Ti, -1.1 to -0.3 eV for Cr, +0.3 to +0.4 eV for Fe and +0.2 to +0.9 eV for Co (at most 0.3%), and no other element was tested. A distance between such a line and another element's has that error too, and shifts between like compounds should be surer. On the molecules by which we chose the PAW files, r²SCAN's shifts differed on average from those of all-electron PySCF, whose whole core relaxes, by 0.03 eV for O (2%; 8 molecules; 0.05 eV in the final-state part alone), 0.05 eV for C (1%; 10 molecules; 0.03 eV in the final-state part alone), 0.19 eV for Ta (6%; 3 molecules; 0.07 eV in the final-state part alone) and 0.04 eV for N (1%; 8 molecules; 0.02 eV in the final-state part alone). In tests on Al, Cu or Ru, a line moved by 0.02 eV on average and 0.07 at most with the holes twice as far apart, at the same coverage (6 holes, in PBEsol); by 0.01 eV on average and 0.02 at most with a finer k-mesh (6 holes, in PBEsol); by 0.04 eV on average and 0.14 at most with a cutoff of 600 eV and exact projectors (6 holes, in r²SCAN). At the top of a tall species the holes' distance moved one by 0.11 eV. No thicker slab of a metal was tested. No shift of a surface species from a free molecule was checked against measurements, and such a one also has the error of the face's vacuum level. The lines are for this coverage, and include the field of the species in the other cells. In three PBEsol tests outside metals, a quarter of the coverage moved a line by 0.14 to 0.37 eV, or 14 to 27% of the species' change to the vacuum level. A line also depends on its structure: bonds 0.02 Å shorter moved one molecule's Hf 4f by 0.22 eV.", "substrate": {"about": "Its own lines are of a hole in a supercell of 128 atoms of the bulk crystal, at the slab's calculated lattice. The scales' crystals have lattices of their own, so even a pure metal's line can differ a little from the one that sets its scale.", "doubt": "Ta's levels in the clean slab's middle lie 0.8 eV higher than the bulk's, from the Fermi level in r²SCAN. So the slab is probably too thin, or too distorted, and its lines and shifts may be off by as much.", "binding_energy_eV": {"Ta 4f7/2": {"r²SCAN": 24.02, "RPBE": 23.92, "PBEsol": 23.89}, "N 1s": {"r²SCAN": 398.42, "RPBE": 398.45, "PBEsol": 398.64}}, "clean_face's_work_function_eV": {"r²SCAN": 3.28, "RPBE": 3.18, "PBEsol": 3.49}, "work_function_with_the_species_in_r²SCAN_eV": 3.39}, "lines": [{"line": "O 1s", "atom": "O1", "which_is": "O in C2H3O, bonded to C, and to Ta of the surface", "atoms_like_it_with_itself": 1, "bond_lengths_ang": {"C": [1.29], "surface Ta": [2.13]}, "height_over_the_clean_face's_outermost_heavy_atom_ang": 1.4, "binding_energy_eV": {"r²SCAN": 531.53, "RPBE": 531.49, "PBEsol": 531.62}, "shifts": [{"from": "free AcOH's O bonded to C", "eV": {"r²SCAN": -3.38, "RPBE": -3.43, "PBEsol": -3.15}, "initial-state_part_in_r²SCAN_eV": 0.53, "final-state_part_in_r²SCAN_eV": -3.91}], "in_r²SCAN": {"bader_charge_without_and_with_the_hole_e": [-1.19, -0.75], "species'_gain_of_bader_electrons_with_the_hole": 0.81, "correction_for_the_hole's_images_already_included_eV": 0.0}}, {"line": "C 1s", "atom": "C2", "which_is": "C in C2H3O, bonded to O and C, and to Ta of the surface", "atoms_like_it_with_itself": 1, "bond_lengths_ang": {"O": [1.29], "C": [1.49], "surface Ta": [2.2]}, "height_over_the_clean_face's_outermost_heavy_atom_ang": 1.5, "binding_energy_eV": {"r²SCAN": 284.43, "RPBE": 284.38, "PBEsol": 284.6}, "shifts": [{"from": "free AcOH's C bonded to 2 O and C", "eV": {"r²SCAN": -7.56, "RPBE": -7.41, "PBEsol": -7.08}, "initial-state_part_in_r²SCAN_eV": -2.17, "final-state_part_in_r²SCAN_eV": -5.39}], "in_r²SCAN": {"bader_charge_without_and_with_the_hole_e": [0.44, -0.43], "species'_gain_of_bader_electrons_with_the_hole": 1.12, "correction_for_the_hole's_images_already_included_eV": 0.0}}, {"line": "O 1s", "atom": "O3", "which_is": "O in OH, bonded to H, and to Ta of the surface", "atoms_like_it_with_itself": 1, "bond_lengths_ang": {"H": [0.96], "surface Ta": [1.95]}, "height_over_the_clean_face's_outermost_heavy_atom_ang": 1.5, "binding_energy_eV": {"r²SCAN": 531.41, "RPBE": 531.32, "PBEsol": 531.36}, "shifts": [{"from": "free AcOH's O bonded to H and C", "eV": {"r²SCAN": -5.45, "RPBE": -5.51, "PBEsol": -5.29}, "initial-state_part_in_r²SCAN_eV": -2.03, "final-state_part_in_r²SCAN_eV": -3.42}], "in_r²SCAN": {"bader_charge_without_and_with_the_hole_e": [-1.2, -0.82], "species'_gain_of_bader_electrons_with_the_hole": 0.5, "correction_for_the_hole's_images_already_included_eV": -0.01}}, {"line": "C 1s", "atom": "C4", "which_is": "C in C2H3O, bonded to 3 H and C", "atoms_like_it_with_itself": 1, "bond_lengths_ang": {"H": [1.09, 1.09, 1.1], "C": [1.49]}, "height_over_the_clean_face's_outermost_heavy_atom_ang": 2.8, "binding_energy_eV": {"r²SCAN": 285.02, "RPBE": 285.0, "PBEsol": 284.94}, "shifts": [{"from": "free AcOH's C bonded to 3 H and C", "eV": {"r²SCAN": -3.28, "RPBE": -3.31, "PBEsol": -3.14}, "initial-state_part_in_r²SCAN_eV": -0.75, "final-state_part_in_r²SCAN_eV": -2.53}], "in_r²SCAN": {"bader_charge_without_and_with_the_hole_e": [0.06, -1.1], "species'_gain_of_bader_electrons_with_the_hole": 0.67, "correction_for_the_hole's_images_already_included_eV": -0.06}}, {"line": "Ta 4f7/2", "atom": "Ta5", "which_is": "surface Ta bonded to 5 N, and to O of the species", "atoms_like_it_with_itself": 1, "bond_lengths_ang": {"N": [2.15, 2.21, 2.24, 2.27, 2.32], "species O": [2.13]}, "height_over_the_clean_face's_outermost_heavy_atom_ang": -0.6, "binding_energy_eV": {"r²SCAN": 23.89, "RPBE": 23.74, "PBEsol": 23.71}, "shifts": [{"from": "the substrate's own line", "eV": {"r²SCAN": -0.14, "RPBE": -0.17, "PBEsol": -0.19}, "initial-state_part_in_r²SCAN_eV": -0.19, "final-state_part_in_r²SCAN_eV": 0.05}], "in_r²SCAN": {"bader_charge_without_and_with_the_hole_e": [2.01, 1.52], "correction_for_the_hole's_images_already_included_eV": 0.0}}, {"line": "Ta 4f7/2", "atom": "Ta6", "which_is": "surface Ta bonded to 5 N, and to O of the species", "atoms_like_it_with_itself": 1, "bond_lengths_ang": {"N": [2.09, 2.19, 2.28, 2.3, 2.3], "species O": [1.95]}, "height_over_the_clean_face's_outermost_heavy_atom_ang": -0.5, "binding_energy_eV": {"r²SCAN": 24.44, "RPBE": 24.23, "PBEsol": 24.17}, "shifts": [{"from": "the substrate's own line", "eV": {"r²SCAN": 0.42, "RPBE": 0.31, "PBEsol": 0.28}, "initial-state_part_in_r²SCAN_eV": 0.31, "final-state_part_in_r²SCAN_eV": 0.11}], "in_r²SCAN": {"bader_charge_without_and_with_the_hole_e": [2.28, 1.79], "correction_for_the_hole's_images_already_included_eV": 0.0}}, {"line": "Ta 4f7/2", "atom": "Ta7", "which_is": "surface Ta bonded to 5 N, and to C of the species", "atoms_like_it_with_itself": 1, "bond_lengths_ang": {"N": [2.22, 2.22, 2.23, 2.34, 2.36], "species C": [2.2]}, "height_over_the_clean_face's_outermost_heavy_atom_ang": -0.5, "binding_energy_eV": {"r²SCAN": 23.43, "RPBE": 23.3, "PBEsol": 23.27}, "shifts": [{"from": "the substrate's own line", "eV": {"r²SCAN": -0.59, "RPBE": -0.61, "PBEsol": -0.62}, "initial-state_part_in_r²SCAN_eV": -0.72, "final-state_part_in_r²SCAN_eV": 0.13}], "in_r²SCAN": {"bader_charge_without_and_with_the_hole_e": [1.84, 1.33], "correction_for_the_hole's_images_already_included_eV": 0.0}}], "agreement_of_the_functionals": {"shifts_whose_sign_they_agree_on": 7, "shifts_whose_sign_they_disagree_on": 0, "their_mean_span": "0.20 eV, or 7% of the shifts' mean size"}, "clean_face's_top_atoms'_binding_energies_in_r²SCAN_eV": ["Ta bonded to 5 N, 0.7 Å deep: 23.85"], "structure": {"about": "In Å, with z along the outward normal. The atoms with lines are numbered, and the rest of the species and the slab's nearest atoms follow.", "cell_ang": [[12.409, 0.0, 0.0], [0.0, 12.409, 0.0], [0.0, 0.0, 19.0]], "atoms": ["O1 0.00 0.00 0.00", "C2 -0.02 -1.29 0.03", "O3 -3.21 -2.39 0.02", "C4 -0.10 -1.91 1.38", "Ta5 -0.06 0.67 -2.02", "Ta6 -3.04 -2.33 -1.92", "Ta7 -0.06 -2.19 -1.97", "H 0.03 -1.19 2.19", "H 0.63 -2.72 1.47", "H -1.09 -2.39 1.46", "H -3.69 -1.69 0.45", "N -1.71 -0.71 -1.93", "N -1.50 -3.89 -1.83", "N 1.63 -0.75 -2.08", "N -1.53 2.34 -1.78", "N -0.01 0.95 -4.27", "N -4.67 -3.91 -2.04", "N -3.09 -2.14 -4.22", "N -4.72 -0.77 -2.03", "N 1.55 2.34 -1.98", "N 1.56 -3.89 -2.00", "N -0.02 -2.53 -4.30", "Ta -1.37 -0.80 -4.11", "Ta 1.37 -0.79 -4.22", "Ta -1.72 -3.88 -4.14", "Ta -3.10 0.91 -2.18", "Ta -4.44 -3.86 -4.22", "Ta -1.70 2.32 -4.13", "Ta -3.00 -5.48 -2.15", "Ta 1.67 2.33 -4.23", "Ta 3.21 0.88 -2.13", "Ta -4.83 -0.78 -4.20", "Ta 3.21 -2.43 -2.13", "Ta 1.68 -3.86 -4.23", "Ta -6.35 -2.40 -2.15"]}, "run_times": ["the ground state of a slab in VASP, in PBEsol and then RPBE and then r²SCAN (104 atoms): 2,775 s on 16 vCPUs (AMD EPYC).", "a core hole of a slab in VASP, in PBEsol and then RPBE and then r²SCAN, 7 runs (104 atoms): 1,984 to 2,370 s each on 16 vCPUs (AMD EPYC, Intel Xeon)."]}